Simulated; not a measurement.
{"formula": "NbMnGe", "space_group": "I4/mmm", "property": "magnetic ground state among collinear orders", "method": {"name": "r²SCAN", "program": "dft", "known_error": "On metals of V to Ni other than oxides and halides in our tests, it told rightly whether a magnet has a net moment or is an antiferromagnet in 82 of 96, made strong magnets' net moments 14% too large on average, and gave moments to 13 of 22 that have no magnetic order. Its competing phases and elements may have used any of our builds. Put on one zero, their energies agreed within 0.13 meV per atom in nine of ten, but about one magnetic run in fifty ended in another state."}, "notes": ["The moments are spins alone, and a site's is that within a sphere whose radius is about 0.4 of its atom's shortest bond.", "The polarisation is averaged over about 0.1 eV.", "Moments that are too large can reverse the polarisation's sign, as they do in iron.", "In our tests r²SCAN made most magnetic metals' net moments too large, a few by over half. A weak moment can be several times too large, and even a large one may not be real."], "caution": "Some of these results are doubtful; see the notes after them.", "structure": {"cell": {"a": 3.641, "c": 13.648}, "sites": [["Nb", "4e", 0, 0, 0.1749], ["Mn", "4c", 0, 0.5, 0], ["Ge", "4e", 0, 0, 0.3726]], "relaxed_in": "r²SCAN", "starting_structure": "a calculated one from the Alexandria database"}, "values": {"magnetic_order": "ferromagnetic", "kind_of_order_is_decided_in_this_method": true, "net_moment_μB_per_formula_unit": 2.57, "magnetisation_T": 0.66, "site_moments_μB": {"Nb": -0.07, "Mn": 2.68, "Ge": -0.05}, "spin_polarisation_at_fermi_level_percent": 8, "list_of_orders": [{"order": "parallel spins", "energy_meV_per_magnetic_atom": 0}, {"order": "spins opposed in none of the Mn–Mn pairs at 2.57 Å and half at 6.82 Å", "energy_meV_per_magnetic_atom": 17.3}, {"order": "spins opposed in none of the Mn–Mn pairs at 2.57 Å and all at 6.82 Å", "energy_meV_per_magnetic_atom": 30}, {"order": "spins opposed in half of the Mn–Mn pairs at 2.57 Å and half at 6.82 Å", "energy_meV_per_magnetic_atom": 58}, {"order": "spins opposed in all of the Mn–Mn pairs at 2.57 Å and none at 6.82 Å", "energy_meV_per_magnetic_atom": 73}]}, "ground_state": {"method": "r²SCAN", "program": "dft", "energy_above_hull_meV_per_atom": 48}, "notes_on_the_results": {"notes": ["By their coarse meshes of k-points, the list's energies can be several meV off.", "The crystal lies 48 meV per atom above another structure of this formula, in space group P-62m.", "This is the lowest state found from 15 collinear starts. The list's distances and energies, per Mn, are from rougher runs with fewer k-points, on the structure relaxed from parallel spins. With the two compared states relaxed and with the full k-points, the best other state of short period (spins opposed in all of the pairs at 2.57 Å and none at 6.82 Å) lies 23 meV per Mn higher. An order that turns over less often, as with two layers up and two down, or unevenly, as with one spin in four, lies closer to parallel spins, at +15.9 meV per Mn with the full k-points, but isn't counted as the best other state. The list leaves out further states, from +91 up.", "The best other state, which lay at +73 meV per Mn in the rougher runs, has relaxed into a structure that differs from the ground state's by a strain of up to 1.8% and shifts of up to 0.08 Å. A start with parallel spins that is relaxed from there reaches no clearly lower form."]}}